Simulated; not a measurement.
{"material": "amorphous SiO₂/largely crystalline HfO₂ with an oxide layer of 75% Tc and 25% Nb", "family": "dipole layers between amorphous silica and largely crystalline hafnia", "design": {"dopant": "Nb", "codopant": "Tc", "share": 75}, "added_cations_1e14_per_cm2": {"Nb": 1.81, "Tc": 5.44}, "method": "Learned potentials made this structure. NEP89 quenched the two films, and PET-MAD relaxed them, and then, with every mass set to 25 u, melted the middle of the stack at 5000 K, held it at 3200 K for 4.5 ps, cooled it to 1400 K in 9 ps and then to 100 K, and relaxed it. r²SCAN at 500 eV (PAW, Γ point, dipole correction) then relaxed it for up to 12 steps, towards 0.12 eV/Å. Atoms tagged 0 stayed where the potentials put them, and those tagged 2 moved as one body. The undoped stacks' and crystalline oxides' values were calculated beforehand in the DFT code, with the same PAW files. A threshold shift is the vacuum step of a blank, which is the same stack with a layer of HfO₂, less this stack's. In trials with Tc alone, no chain of bonds joined the silica to the hafnia in 8 of 11 cells. The shift of such a cell is that of two separate faces with the oxide between them, and not of a bonded gate stack.", "check_against_measurements": "This method missed its check: for six elements, differences between mean shifts were 0.32 V off, where 0.25 was allowed and predicting no change gives 0.44. That supports a large change's direction, and not its size. The other quantities are unchecked. No measured shift was compared for Nb. No measured shift was compared for Tc.", "limits": "There is no silicon channel, gate metal or fixed charge, and the layer was put at the interface by hand. The potentials have no explicit long-range electrostatics. PET-MAD's energies favour large dipoles more than r²SCAN's do, so it probably exaggerates differences between layers. The slab's free faces can set its gap. The melt's height is fixed by an assumed volume for each oxide, which the added thickness mostly repeats.", "note": "This is one small glass. Its step scatters from glass to glass by 0.6 to 1.2 V, depending on the layer, so only the mean of many is a prediction. A state's shares are as the DFT code divides it among the atoms, and another division would give other shares.", "zero_of_the_shifts": "The blank only adds HfO₂ to HfO₂, which should shift nothing, yet its vacuum step lies 0.26 ± 0.05 V from that of the stack with no layer, for an unknown cause. So the zero of these shifts is unsure by about that much, and those from the blank were mostly more negative than the measured ones.", "r2SCAN": {"vacuum_step_hafnia_less_silica_eV": -2.963, "slab_gap_eV": 1.062, "highest_filled_state_shares": {"O": 0.96, "Si": 0.04, "Hf": 0.0, "Tc": 0.0, "Nb": 0.0}, "lowest_empty_state_shares": {"O": 0.47, "Si": 0.0, "Hf": 0.03, "Tc": 0.5, "Nb": 0.01}, "threshold_shift_V": 0.964, "largest_force_left_eV_per_angstrom": 0.073, "dopants": {"Nb": {"effective_coordination_number": 4.2, "oxygen_bond_angstrom": 1.887, "share_of_its_oxygens_on_Si": 0.0, "share_of_its_oxygens_on_Hf": 0.67}, "Tc": {"effective_coordination_number": 3.91, "oxygen_bond_angstrom": 1.72, "share_of_its_oxygens_on_Si": 0.0, "share_of_its_oxygens_on_Hf": 0.4}}, "Si_O_Si_bridges": 48, "oxygens_on_one_Si": 0, "O_O_bonds": 0}, "HSE06_on_that_structure": {"vacuum_step_hafnia_less_silica_eV": -3.033, "slab_gap_eV": 2.174}, "structure_from_the_learned_potentials": {"cell_angstrom": [10.5, 10.5, 32.0], "elements": "O O O O Si O O Si O O O Si O O Si O O Si O O O O O O O O O O Si O Si O Si O O Si O Si O O O O Si O Si O O Si O O Si Si Si O O Si O O O O O Si Si O Si Si O Si Si Si O O O O O O O O O O O Hf Hf O Hf Hf O O O O O O O O O O O O O Hf O Hf O Hf O O O Hf O O O O Hf O O O O O Hf O Hf O Hf Hf Hf Hf Hf Hf Hf Hf O O O Hf Hf O O Hf O O O Hf O Hf O O O O Tc Tc O Tc O O O O O O O O O O O O O O Nb O O O Tc O O O Tc Nb Tc O", "tags": "1011110101001111001100110100100110001000100101010101011100000001010010011121111122212121112221212222221212111222111122121121111121221222222211121111111111111111111111111111111111", "positions_angstrom": [[1.31, 1.926, 10.03], [8.316, 8.392, 5.543], [4.828, 3.96, 11.799], [1.304, 0.351, 12.138], [1.44, 1.896, 11.667], [8.783, 4.713, 12.293], [6.318, 6.711, 5.364], [4.422, 2.383, 11.674], [1.421, 1.264, 5.618], [6.615, 0.596, 10.233], [6.534, 1.057, 6.043], [5.37, 5.598, 6.056], [4.534, 9.41, 10.446], [4.394, 5.063, 9.594], [8.551, 8.857, 11.605], [0.213, 2.835, 12.176], [9.181, 1.003, 5.684], [1.27, 0.757, 8.915], [7.764, 10.108, 12.306], [8.164, 2.152, 11.806], [0.269, 9.429, 5.819], [5.67, 9.144, 5.851], [8.112, 7.419, 12.234], [3.303, 7.438, 9.223], [2.613, 5.385, 7.659], [6.664, 5.595, 11.006], [7.86, 4.992, 8.22], [8.038, 2.604, 7.401], [5.071, 5.368, 11.033], [3.978, 0.631, 5.819], [2.709, 4.539, 6.275], [9.107, 6.174, 10.159], [3.666, 8.042, 10.701], [3.137, 3.019, 6.572], [5.168, 0.045, 8.116], [8.206, 8.943, 8.443], [1.138, 9.855, 9.709], [0.126, 0.5, 6.202], [1.202, 4.577, 5.683], [2.591, 0.856, 7.988], [2.887, 2.374, 12.224], [9.595, 8.329, 7.865], [6.825, 8.054, 6.126], [4.423, 6.817, 11.502], [2.78, 1.459, 6.487], [4.296, 1.613, 10.21], [8.992, 4.563, 5.881], [8.155, 5.988, 11.482], [10.44, 6.802, 5.89], [1.545, 9.75, 19.318], [10.389, 5.257, 6.363], [1.1, 9.484, 11.3], [3.793, 6.082, 8.5], [10.162, 8.913, 11.74], [9.402, 3.618, 9.986], [7.045, 0.985, 11.757], [3.939, 5.173, 5.387], [8.042, 10.459, 7.878], [7.034, 8.044, 7.754], [0.086, 0.824, 7.814], [4.993, 6.322, 7.457], [9.786, 8.22, 6.249], [7.77, 4.099, 6.871], [8.164, 8.877, 10.03], [9.235, 4.966, 9.09], [5.108, 0.271, 9.717], [6.305, 4.276, 6.212], [5.329, 0.082, 6.493], [9.271, 3.314, 11.59], [7.97, 1.132, 6.766], [10.423, 5.112, 7.998], [2.312, 8.427, 11.514], [5.665, 8.589, 21.345], [9.288, 3.367, 23.038], [5.711, 7.012, 26.582], [9.795, 6.843, 23.01], [8.769, 3.15, 20.375], [0.546, 1.902, 21.064], [9.697, 10.47, 22.955], [4.641, 3.867, 18.662], [8.474, 1.761, 24.819], [1.754, 8.758, 26.208], [4.34, 0.009, 25.109], [8.277, 8.618, 21.605], [9.587, 3.511, 25.108], [5.268, 1.812, 22.322], [5.752, 5.256, 24.626], [7.297, 0.86, 14.847], [6.1, 0.08, 18.643], [3.104, 7.698, 20.014], [8.153, 7.007, 26.634], [2.901, 0.008, 26.632], [3.225, 5.259, 24.82], [7.013, 6.541, 22.451], [0.46, 7.011, 26.58], [2.226, 3.737, 19.474], [5.711, 3.508, 26.583], [0.503, 8.757, 24.623], [2.902, 3.508, 26.636], [1.753, 5.258, 26.208], [8.152, 0.008, 26.632], [7.006, 8.758, 26.209], [2.809, 1.356, 18.746], [1.754, 1.756, 26.208], [4.345, 7.118, 23.041], [0.502, 5.259, 24.622], [8.19, 5.624, 20.302], [3.542, 8.711, 21.976], [3.932, 10.062, 20.292], [3.224, 1.76, 24.819], [8.476, 8.758, 24.819], [8.473, 5.26, 24.818], [8.588, 5.118, 22.234], [5.661, 7.378, 16.074], [8.843, 0.557, 20.157], [6.855, 4.004, 22.028], [8.152, 3.51, 26.635], [5.752, 1.75, 24.626], [0.297, 4.103, 19.612], [0.501, 1.75, 24.624], [5.255, 5.334, 22.448], [1.771, 7.571, 22.477], [7.004, 1.757, 26.21], [6.777, 9.323, 22.79], [10.45, 8.699, 22.327], [1.482, 5.668, 22.72], [3.375, 5.419, 19.619], [6.752, 3.83, 19.837], [4.339, 3.51, 25.112], [9.055, 1.651, 21.908], [2.902, 7.008, 26.633], [5.752, 8.756, 24.625], [5.773, 2.265, 20.506], [9.59, 0.01, 25.107], [7.004, 5.258, 26.21], [3.224, 8.759, 24.819], [0.461, 3.51, 26.578], [4.339, 7.01, 25.109], [5.712, 0.01, 26.581], [0.46, 0.009, 26.58], [8.691, 8.979, 14.935], [7.116, 7.336, 20.47], [1.781, 9.93, 21.859], [9.59, 7.009, 25.107], [5.445, 5.617, 20.394], [4.664, 1.824, 16.844], [0.95, 7.811, 17.629], [1.374, 6.038, 19.505], [4.902, 9.434, 18.902], [3.597, 2.652, 17.824], [7.147, 0.75, 22.433], [4.293, 6.381, 16.06], [8.505, 6.489, 16.05], [5.637, 1.54, 12.422], [0.158, 4.898, 21.509], [3.621, 6.214, 17.73], [4.533, 3.528, 23.077], [3.915, 9.434, 17.555], [3.131, 7.048, 15.039], [3.318, 1.748, 21.59], [4.642, 10.319, 22.95], [2.519, 3.372, 16.77], [5.76, 7.904, 18.903], [3.132, 5.229, 21.695], [10.389, 2.502, 18.372], [8.318, 7.637, 18.576], [8.817, 1.57, 18.609], [6.966, 5.246, 17.944], [9.811, 5.171, 18.064], [4.741, 4.858, 15.485], [1.36, 7.984, 19.229], [7.373, 2.649, 18.264], [10.028, 0.849, 14.593], [8.879, 0.278, 17.171], [8.409, 6.145, 17.67], [2.061, 0.934, 20.623], [8.719, 0.109, 15.347], [10.484, 8.049, 20.347]]}, "structure_after_r2SCAN": {"cell_angstrom": [10.5, 10.5, 32.0], "elements": "O O O O Si O O Si O O O Si O O Si O O Si O O O O O O O O O O Si O Si O Si O O Si O Si O O O O Si O Si O O Si O O Si Si Si O O Si O O O O O Si Si O Si Si O Si Si Si O O O O O O O O O O O Hf Hf O Hf Hf O O O O O O O O O O O O O Hf O Hf O Hf O O O Hf O O O O Hf O O O O O Hf O Hf O Hf Hf Hf Hf Hf Hf Hf Hf O O O Hf Hf O O Hf O O O Hf O Hf O O O O Tc Tc O Tc O O O O O O O O O O O O O O Nb O O O Tc O O O Tc Nb Tc O", "tags": "1011110101001111001100110100100110001000100101010101011100000001010010011121111122212121112221212222221212111222111122121121111121221222222211121111111111111111111111111111111111", "positions_angstrom": [[1.313, 1.926, 10.032], [8.316, 8.392, 5.543], [4.834, 3.969, 11.801], [1.31, 0.355, 12.139], [1.444, 1.9, 11.664], [8.78, 4.711, 12.299], [6.318, 6.711, 5.364], [4.432, 2.391, 11.666], [1.421, 1.264, 5.618], [6.617, 0.59, 10.231], [6.534, 1.057, 6.043], [5.37, 5.598, 6.056], [4.524, 9.423, 10.45], [4.396, 5.069, 9.599], [8.548, 8.859, 11.602], [0.216, 2.838, 12.177], [9.181, 1.003, 5.684], [1.27, 0.757, 8.915], [7.761, 10.11, 12.321], [8.173, 2.145, 11.803], [0.269, 9.429, 5.819], [5.67, 9.144, 5.851], [8.121, 7.42, 12.24], [3.306, 7.44, 9.226], [2.613, 5.385, 7.659], [6.669, 5.602, 11.006], [7.86, 4.992, 8.22], [8.038, 2.604, 7.401], [5.077, 5.379, 11.029], [3.978, 0.631, 5.819], [2.709, 4.539, 6.275], [9.115, 6.174, 10.164], [3.666, 8.049, 10.697], [3.137, 3.019, 6.572], [5.168, 0.045, 8.116], [8.206, 8.943, 8.443], [1.143, 9.857, 9.712], [0.126, 0.5, 6.202], [1.202, 4.577, 5.683], [2.591, 0.856, 7.988], [2.896, 2.375, 12.221], [9.595, 8.329, 7.865], [6.825, 8.054, 6.126], [4.43, 6.829, 11.502], [2.78, 1.459, 6.487], [4.307, 1.623, 10.207], [8.992, 4.563, 5.881], [8.161, 5.99, 11.48], [10.44, 6.802, 5.89], [1.752, 9.761, 19.457], [10.389, 5.257, 6.363], [1.102, 9.487, 11.297], [3.793, 6.082, 8.5], [10.158, 8.929, 11.744], [9.398, 3.621, 9.989], [7.049, 0.984, 11.745], [3.939, 5.173, 5.387], [8.042, 10.459, 7.878], [7.034, 8.044, 7.754], [0.086, 0.824, 7.814], [4.993, 6.322, 7.457], [9.786, 8.22, 6.249], [7.77, 4.099, 6.871], [8.159, 8.878, 10.034], [9.235, 4.966, 9.09], [5.109, 0.273, 9.711], [6.305, 4.276, 6.212], [5.329, 0.082, 6.493], [9.272, 3.315, 11.587], [7.97, 1.132, 6.766], [10.423, 5.112, 7.998], [2.312, 8.428, 11.521], [5.77, 8.579, 21.532], [9.403, 3.369, 23.2], [5.812, 7.01, 26.75], [9.888, 6.844, 23.178], [8.899, 3.182, 20.536], [0.653, 1.85, 21.264], [9.802, 10.473, 23.124], [4.745, 3.959, 18.84], [8.575, 1.759, 24.988], [1.855, 8.756, 26.376], [4.441, 0.007, 25.277], [8.371, 8.634, 21.782], [9.689, 3.509, 25.277], [5.381, 1.82, 22.48], [5.853, 5.254, 24.794], [7.309, 0.93, 14.981], [6.266, 0.104, 18.837], [3.237, 7.754, 20.208], [8.254, 7.005, 26.802], [3.003, 0.007, 26.801], [3.326, 5.257, 24.989], [7.13, 6.54, 22.622], [0.562, 7.009, 26.748], [2.305, 3.885, 19.539], [5.812, 3.506, 26.752], [0.605, 8.755, 24.791], [3.003, 3.506, 26.804], [1.854, 5.256, 26.376], [8.254, 0.006, 26.8], [7.107, 8.756, 26.378], [2.901, 1.453, 18.978], [1.855, 1.755, 26.376], [4.439, 7.112, 23.214], [0.603, 5.257, 24.79], [8.321, 5.646, 20.463], [3.644, 8.686, 22.123], [4.098, 10.14, 20.496], [3.326, 1.758, 24.988], [8.577, 8.756, 24.987], [8.574, 5.258, 24.986], [8.717, 5.122, 22.39], [5.743, 7.461, 16.261], [8.936, 0.595, 20.287], [6.974, 4.02, 22.184], [8.254, 3.508, 26.804], [5.853, 1.749, 24.794], [0.364, 4.178, 19.71], [0.602, 1.748, 24.792], [5.376, 5.336, 22.609], [1.858, 7.535, 22.626], [7.106, 1.755, 26.378], [6.873, 9.335, 22.96], [10.543, 8.697, 22.507], [1.629, 5.634, 22.878], [3.521, 5.523, 19.754], [6.859, 3.868, 19.982], [4.44, 3.508, 25.28], [9.176, 1.648, 22.048], [3.003, 7.006, 26.802], [5.854, 8.755, 24.794], [5.846, 2.322, 20.666], [9.691, 0.008, 25.275], [7.106, 5.257, 26.378], [3.326, 8.757, 24.987], [0.563, 3.509, 26.746], [4.441, 7.009, 25.277], [5.813, 0.008, 26.75], [0.562, 0.007, 26.748], [8.819, 9.116, 15.023], [7.224, 7.347, 20.636], [1.89, 9.902, 22.032], [9.691, 7.008, 25.275], [5.58, 5.672, 20.555], [4.821, 1.858, 17.125], [0.905, 7.893, 17.813], [1.481, 6.178, 19.692], [5.036, 9.494, 19.085], [3.703, 2.715, 18.01], [7.248, 0.76, 22.577], [4.38, 6.46, 16.212], [8.598, 6.608, 16.183], [5.647, 1.546, 12.42], [0.303, 4.903, 21.648], [3.666, 6.324, 17.883], [4.653, 3.533, 23.249], [4.053, 9.527, 17.74], [3.237, 7.104, 15.165], [3.399, 1.774, 21.822], [4.755, 10.316, 23.123], [2.654, 3.375, 16.898], [5.849, 7.94, 19.083], [3.265, 5.233, 21.836], [10.522, 2.548, 18.551], [8.405, 7.679, 18.748], [8.927, 1.63, 18.749], [7.093, 5.3, 18.085], [9.938, 5.262, 18.176], [4.842, 4.926, 15.687], [1.416, 8.036, 19.391], [7.479, 2.718, 18.421], [10.031, 1.058, 14.66], [8.982, 0.417, 17.261], [8.511, 6.223, 17.788], [2.192, 0.935, 20.824], [8.778, 0.246, 15.427], [10.541, 8.162, 20.492]]}, "run_times": ["melt and quench of 2 cells with the learned potential PET-MAD, 64 runs (178 atoms): 2,289 to 5,426 s each on 4 vCPUs (AMD EPYC, Intel Xeon).", "r²SCAN relaxation, 127 runs (178 atoms): 216 to 880 s each on 16 vCPUs (AMD EPYC, Intel Xeon).", "HSE06 single point, 4 runs (178 atoms): 954 to 1,669 s each on 16 vCPUs (AMD EPYC, Intel Xeon)."]}